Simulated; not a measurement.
{"material": "amorphous Sn₅₂Zn₄₈ oxide", "nominal_atomic_percent": {"O": 60.32, "Sn": 20.63, "Zn": 19.05}, "how_its_cells_were_made": "The learned potential PET-MAD-S 1.6 cooled 6 melts of about 100 atoms (starting temperature 3300 to 3800 K) at 72 to 220 K/ps, with its pressure corrected to DFT's, to 45% of their starting temperature, and then to 300 K in a few ps. VASP, in r²SCAN+rVV10 without spin, then relaxed each glass's atoms and volume at 0 K. Springs kept the hot anions from pairing. So fast a quench leaves more disorder than a real glass has, and the composition may really crystallise or unmix.", "cell": "Number 6 of 6. One cell's values scatter about the glass's.", "atoms_in_the_cell": {"O": 61, "Sn": 21, "Zn": 19}, "structure": {"method": "A learned potential's quench, last relaxed in r²SCAN+rVV10 by our DFT code.", "cubic_cell_side_angstrom": 10.872, "positions_angstrom": {"O": [[7.23, 5.42, 9.48], [2.02, 10.4, 9.96], [4.23, 3.15, 5.86], [7.4, 2.66, 3.21], [0.36, 1.74, 10.23], [9.48, 2.31, 5.23], [4.16, 9.6, 0.62], [10.42, 10.32, 4.32], [5.38, 6.88, 3.44], [1.8, 8.28, 4.16], [3.59, 6.71, 10.41], [5.64, 1.6, 1.5], [9.01, 0.74, 10.64], [8.48, 2.24, 8.35], [1.52, 6.82, 7.49], [3.12, 1.54, 8.45], [8.0, 5.82, 4.6], [5.69, 8.85, 6.03], [9.58, 7.42, 7.9], [0.37, 1.64, 7.58], [1.77, 3.96, 7.26], [2.35, 5.39, 4.77], [9.27, 7.13, 10.46], [9.82, 4.33, 10.62], [0.13, 9.41, 1.31], [2.44, 0.23, 5.79], [7.74, 5.25, 1.89], [4.59, 6.42, 6.11], [0.71, 9.58, 7.32], [8.88, 10.83, 7.12], [7.19, 3.44, 5.77], [1.11, 2.71, 4.57], [3.02, 1.5, 0.69], [10.28, 9.69, 9.58], [2.95, 7.1, 2.11], [9.65, 4.56, 7.34], [2.54, 4.31, 2.23], [6.02, 7.47, 0.8], [7.76, 10.1, 1.5], [7.47, 8.48, 4.11], [3.41, 9.21, 8.27], [1.24, 7.37, 10.24], [7.45, 6.71, 6.92], [9.09, 7.68, 2.06], [6.5, 0.89, 5.37], [7.72, 9.09, 9.79], [4.99, 9.81, 3.12], [5.72, 7.58, 8.9], [7.75, 2.72, 0.48], [4.07, 4.95, 8.42], [10.44, 4.85, 4.94], [5.29, 4.18, 3.27], [0.45, 6.08, 2.06], [10.83, 1.41, 1.95], [5.05, 4.25, 0.31], [4.17, 1.58, 3.78], [9.98, 3.84, 2.54], [5.81, 0.22, 9.85], [1.95, 4.3, 10.29], [10.21, 7.76, 5.33], [2.2, 10.66, 2.51]], "Sn": [[5.7, 2.64, 4.55], [7.95, 1.65, 6.5], [9.17, 9.09, 0.42], [9.81, 2.55, 0.68], [0.97, 4.51, 3.42], [9.88, 0.68, 8.8], [4.59, 8.17, 2.03], [3.47, 4.84, 6.52], [7.08, 0.74, 0.39], [4.08, 0.45, 2.16], [9.3, 6.24, 6.22], [8.58, 3.97, 4.13], [0.11, 3.3, 6.38], [1.19, 0.24, 0.77], [6.41, 3.68, 1.66], [5.24, 5.79, 9.85], [0.38, 8.12, 8.67], [7.79, 7.32, 8.88], [2.27, 10.77, 7.73], [6.34, 7.14, 5.25], [9.53, 5.84, 1.1]], "Zn": [[6.24, 10.0, 4.61], [3.97, 0.7, 9.96], [9.38, 8.71, 3.71], [2.11, 5.91, 0.73], [3.24, 3.43, 0.62], [4.54, 8.09, 7.31], [8.58, 4.1, 8.99], [2.26, 5.77, 9.01], [10.05, 9.64, 6.11], [7.2, 7.16, 2.41], [2.85, 1.95, 5.14], [3.82, 5.55, 3.33], [1.73, 2.8, 9.04], [10.61, 1.27, 3.86], [5.79, 9.09, 10.25], [1.15, 8.05, 2.38], [1.64, 10.12, 4.37], [1.45, 7.23, 5.62], [2.93, 8.58, 10.14]]}}, "density": {"method": "The volume that VASP's r²SCAN+rVV10 gave after the learned potential's quench.", "known_error": "It was 4% from the measured density (root mean square) in 45 oxide glasses and dense films.", "g_per_cm3": 6.09}, "thermal_conductivity": {"method": "Calculated by the harmonic theory of Allen and Feldman, in r²SCAN+rVV10 without spin, by our plane-wave PAW DFT code. That relaxed the cell's atoms again at its volume, to 0.003 eV/Å, and found its force constants by perturbation theory, at 500 eV and Γ. They were interpolated to 4×4×4 wavevectors, with the long-ranged forces of the Born charges. A mode's diffusivity sums its couplings to the others by the heat flux, and we gave that sum's delta function a Gaussian's standard deviation of 0.99 meV, which is four spacings of the lower half of the modes. The modes have Bose–Einstein statistics, and the structure is frozen at every temperature. Anharmonicity, the long free paths of sound waves, any electrons' heat and a film's interfaces are left out.", "known_error": "It usually reads low, and it failed its check on films. For about 55 bulk oxide glasses at room temperature, it gave a median 0.8 of the measured value, and 0.65 to 1.1 for eight in ten. About a quarter of those were measured as diffusivities, which we multiplied by our own heat capacities. For 19 oxide and nitride films the median was 0.8 too, but that range was 0.5 to 1.6, and it predicted the changes between one laboratory's films no better than assuming none. In–Zn and In–Ga–Zn oxides read 0.45 to 0.75, and no oxide of Hf or Zr could be checked. Other temperatures are nearly unchecked, and the cold values can be much lower still, as Si₃N₄'s was at 100 K.", "at_300_k_w_per_m_k": 0.797, "along_x_y_and_z_at_300_k_w_per_m_k": [0.808, 0.78, 0.801], "by_temperature_w_per_m_k": {"100 K": 0.453, "150 K": 0.593, "200 K": 0.688, "250 K": 0.752, "300 K": 0.797, "400 K": 0.851, "500 K": 0.88, "600 K": 0.897}}, "dielectric_response": {"method": "Perturbation theory in r²SCAN+rVV10 by our DFT code, on a shifted 2×2×2 mesh, with the ions' part from the harmonic modes at Γ. One soft mode can dominate that part in a cell.", "known_error": "These weren't themselves checked against measurements. In 356 oxide cells both constants were a median 2% above those of a method in VASP, whose static constant erred by about 25% against measured oxides. That one was 1.6 to 1.8 times too high for five of nine films with much La or Zr, and only 0.4 to 0.6 of the four highest measured constants, those of Nb₂O₅, SrTa₂O₆, LaLuO₃ and a bismuth borate.", "electronic_dielectric_constant": 4.22, "static_dielectric_constant": 13.8, "mean_born_charges_e": {"O": -2.05, "Sn": 3.98, "Zn": 2.18}}, "notes_on_the_results": {"remarks": ["1 of the 6 melts showed Bragg peaks at first, and ended amorphous only when cooled again, faster."]}, "run_times": ["r²SCAN+rVV10 relaxation, perturbation theory with a field and Allen–Feldman sums in our DFT code (101 atoms): 593 s on 16 vCPUs (AMD EPYC)."]}